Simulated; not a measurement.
{"formula": "Y5Co2Ga", "space_group": "I4/mcm", "property": "magnetic ground state among collinear orders", "method": {"name": "r²SCAN", "program": "dft", "known_error": "On metals of V to Ni other than oxides and halides in our tests, it told rightly whether a magnet has a net moment or is an antiferromagnet in 82 of 96, made strong magnets' net moments 14% too large on average, and gave moments to 13 of 22 that have no magnetic order. Its competing phases and elements may have used any of our builds. Put on one zero, their energies agreed within 0.13 meV per atom in nine of ten, but about one magnetic run in fifty ended in another state."}, "notes": ["The moments are spins alone, and a site's is that within a sphere whose radius is about 0.4 of its atom's shortest bond.", "A label such as Y2 counts that element's sites, in the structure's order.", "r²SCAN puts the magnetic metals Cr, Fe and Co too low in energy beside many of their compounds, so one that has been made can seem unstable, most of all where that element is among its competing phases.", "Plain r²SCAN's moments in the antiferromagnetic metals that we tested were about right where the measured ones are large, but 1 to 2 μB too high where those are about 2 μB or less. Plain r²SCAN also gives moments, small or large, to many metals that have no magnetic order."], "caution": "Some of these results are doubtful; see the notes after them.", "values": {"magnetic_order": "antiferromagnetic", "kind_of_order_is_decided_in_this_method": true, "net_moment_μB_per_formula_unit": 0.0, "site_moments_μB": {"Y2": [0.14, -0.14, 0.08, -0.08], "Co": [1.34, -1.34, 1.31, -1.31]}, "list_of_orders": [{"order": "the ground state's order (spins opposed in none of the Co–Co pairs at 2.21 Å, half at 4.19 Å and all at 7.46 Å)", "energy_meV_per_magnetic_atom": -60}, {"order": "spins opposed in none of the Co–Co pairs at 2.21 Å, half at 4.19 Å and none at 7.46 Å", "energy_meV_per_magnetic_atom": -53}, {"order": "spins opposed in none of the Co–Co pairs at 2.21 Å, all at 4.19 Å and all at 7.46 Å", "energy_meV_per_magnetic_atom": -6.3}, {"order": "parallel spins on Co", "energy_meV_per_magnetic_atom": 0}, {"order": "spins opposed in all of the Co–Co pairs at 2.21 Å, half at 4.19 Å and half at 7.46 Å (0.7 μB on Co)", "energy_meV_per_magnetic_atom": 64}]}, "structure": {"cell": {"a": 7.406, "c": 14.093}, "sites": [["Y", "4c", 0, 0, 0], ["Y", "16l", 0.1723, 0.6723, 0.1392], ["Co", "8h", 0.3932, 0.8932, 0], ["Ga", "4a", 0, 0, 0.25]], "relaxed_in": "r²SCAN", "starting_structure": "a calculated one from the Alexandria database"}, "ground_state": {"method": "r²SCAN", "program": "dft", "energy_above_hull_meV_per_atom": 35}, "notes_on_the_results": {"notes": ["By their coarse meshes of k-points, the list's energies can be several meV off.", "Spins are parallel out to 2.24 Å, and opposed in half of the Co–Co pairs at 4.27 Å and in all at 6.03 Å. The spins form alternating (110) layers, 1.1 to 3.0 Å apart.", "This is the lowest state found from ten collinear starts. The list's distances and energies, per Co, are from rougher runs with fewer k-points, on the structure relaxed from parallel spins. With the two compared states relaxed and with the full k-points, this state lies 79 meV per Co below parallel spins. The list leaves out further states, from +1.4 up."]}}